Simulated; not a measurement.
{"formula": "Nd3Pt2", "space_group": "R-3", "property": "plasma frequency and Fermi velocity", "method": {"name": "r²SCAN", "program": "Our DFT code and BoltzTraP2 26.3.1", "known_error": "In our tests on 28 metals, its plasma frequencies missed the measured ones by 13% in the median and were mostly too high, most of all in the magnets Fe and FeSn, at 1.7 and 2.6 times the measured."}, "notes": ["BoltzTraP2 interpolated the bands from 5846 irreducible k-points. The sums over the Fermi surface are at 300 K, without spin–orbit coupling. The plasma frequency is Drude's, unscreened. All electrons are taken to have one mean free path λ, which isn't calculated. Correlations that make electrons heavier are left out.", "The remaining notes are on the crystal's structure and ground state.", "Nd is calculated as trivalent, with its 4f electrons held in the core, so their moment and levels are left out. Its PAW file is pslibrary's, regenerated with an added f projector that was set by agreement with VASP.", "The ground state's values with spin–orbit coupling are our DFT code's without it, plus the changes that VASP finds in r²SCAN, since our DFT code can't add it with our PAW files that hold 4f electrons in the core."], "structure": {"cell": {"a": 8.978, "c": 17.086}, "sites": [["Nd", "3a", 0, 0, 0], ["Nd", "6c", 0, 0, 0.1992], ["Nd", "18f", 0.012, 0.2584, 0.5919], ["Pt", "18f", 0.0178, 0.6134, 0.5706]], "relaxed_in": "r²SCAN", "starting_structure": "a calculated one from the Materials Project"}, "values": {"plasma_frequency_eV": 2.07, "rms_fermi_velocity_1e5_m_per_s": 2.19, "resistivity_times_mean_free_path_1e-16_ohm_m2": 27.6, "lowest_plasma_frequency_eV": 2.03, "highest_plasma_frequency_eV": 2.09, "resistivity_times_mean_free_path_along_best_axis_1e-16_ohm_m2": 27.4, "resistivity_times_mean_free_path_along_worst_axis_1e-16_ohm_m2": 27.9}, "ground_state": {"method": "r²SCAN", "program": "our DFT code", "energy_above_hull_meV_per_atom": 10, "magnetic_order_without_4f_moments": "none"}, "notes_on_the_results": {"notes": ["The plasma frequency is 2.09 eV in the ab plane and 2.03 along c, with a root mean square of 2.07. On their own k-mesh, these sums have 0.90 states per eV and atom at the Fermi level.", "The resistivity times λ is 27.4 × 10⁻¹⁶ Ω m² in the ab plane and 27.9 along c, with a harmonic mean of 27.6."]}, "run_times": {"this_property": ["Our DFT code, r²SCAN single point with band energies, 19 runs (15 atoms, 5×5×5 k-mesh): from 13 s (bands at 40 k-points) to 2.4 min (bands at 836 k-points) on 16 vCPUs (AMD EPYC), summing to 21 min.", "BoltzTraP2, band interpolation and Boltzmann transport, 5 runs (15 atoms, 10 bands): from 3 s (40 irreducible k-points) to 35 s (2,314 irreducible k-points) on 4 vCPUs (AMD EPYC), summing to 52 s.", "BoltzTraP2, band interpolation and Boltzmann transport (15 atoms, 10 bands, 5,846 irreducible k-points): 99 s on 32 vCPUs (Intel Xeon).", "Together these used 6.6 vCPU-hours."]}}